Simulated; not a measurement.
{"formula": "CaAgSeF", "space_group": "P4/nmm", "property": "Bader charges", "method": {"name": "r²SCAN, with Bader's analysis of the density", "program": "our DFT code", "known_error": "In our tests on over 100 crystals, our DFT code's and VASP's mean charges of an element differed by 0.01 e in the median, and by about 0.3 e at most, in perchlorates, where our DFT code's match a calculation with all the electrons."}, "notes": ["A Bader charge is not an oxidation state: in a salt it's usually smaller, and in an alloy it also counts how the atoms share the space.", "Our own script averages the atoms' charges, and gives any maximum of the density on a bond between two like atoms of a non-metal or metalloid to those atoms.", "The remaining notes are on the crystal's structure and ground state.", "r²SCAN puts Cu's and Ag's filled d levels too high, so such a compound's gap is typically 0.6 to 1.1 eV too narrow, and can close."], "values": {"mean_charges_e": {"Ag": 0.25, "Ca": 1.62, "Se": -1.01, "F": -0.86}, "mean_basin_volumes_Å3": {"Ag": 18.4, "Ca": 12.8, "Se": 29.0, "F": 13.3}}, "structure": {"origin_choice": 2, "cell": {"a": 3.991, "c": 9.229}, "sites": [["Ag", "2a", 0.75, 0.25, 0], ["Ca", "2c", 0.25, 0.25, 0.3624], ["Se", "2c", 0.25, 0.25, 0.7899], ["F", "2b", 0.75, 0.25, 0.5]], "relaxed_in": "r²SCAN", "starting_structure": "a calculated one, made by putting other elements into a structure from the Materials Project or the Crystallography Open Database and relaxing it with the learned potential PET-OMat"}, "ground_state": {"method": "r²SCAN", "program": "our DFT code", "energy_above_hull_meV_per_atom": 21, "magnetic_order": "none"}, "run_times": {"this_property": ["Our DFT code, r²SCAN single point with Bader charges (8 atoms, 256 k-points): 9 s on 4 vCPUs (AMD EPYC)."]}}